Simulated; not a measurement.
{"material": "amorphous CaO on Si", "family": "amorphous insulators on silicon, germanium and other cubic channels", "design": {"channel": "Si", "host": "Ca", "guest": null, "share": 0.2, "nitrogen": 0}, "what": "one periodic stack of amorphous CaO and Si(001), with two interfaces", "formula": "Ca62O78Si88", "method": "A stack is periodic, with two abrupt interfaces on Si(001), and has no native oxide, interlayer, hydrogen or fixed charge. The insulator has just enough extra anions to take the electrons of the faces' cut bonds. The insulator was melted and quenched between the faces by the learned potential PET-MAD, with every mass set to 25 u, under restraints that keep the channel whole, its back bonds free of anions, the anions apart and the film unpolarised. Then r²SCAN relaxed it for up to about eight steps at one k-point, with the channel's inner planes held, and lined up the two sides by the potentials at their atoms. The insulator's edges are medians over 6 cells of the glass alone, which PET-MAD quenched and r²SCAN relaxed. They are from PBE0 with 1/ε∞ of exact exchange, in one snapshot of PET-MAD's zero-point and 300 K vibrations. The channel's edges are HSE06's at r²SCAN's lattice, with the valence edge raised as spin–orbit coupling raises r²SCAN's. The code is our DFT code, but for the channel's lattice and spin–orbit shift and the glass's ε∞, which are VASP's.", "check_against_measurements": {"summary": "This method failed its check, against internal photoemission from one group on 12 channels and photoemission from seven groups on silicon. Between channels, a change in the insulator's conduction edge over the channel's valence edge was 0.68 eV off (root mean square), where 0.5 was allowed and predicting no change gives 0.70. A change of insulator was 0.69 eV off for electrons, against 0.64, and 0.87 for holes, against 0.92. Without silica, both were about twice as far off as predicting no change. Against internal photoemission, the conduction edges of insulators other than silica lay 0.5 eV too low on silicon, on average, and 0.5 eV too high on germanium. Barriers for holes were 0.7 eV too high on average, and Al₂O₃'s and HfO₂'s on silicon 0.9 to 2.3 eV too high. Nine of the alloy channels weren't compared, SiGe among them. The channel's gap, which the barrier for electrons subtracts, is unchecked, as are the density, the permittivity and the bonds.", "properties": {}}, "caveats": ["The potential feels no long-range field, and it sets where the ions near the interface end up, and so the interface's dipole. Melting eight pairs again in r²SCAN moved their mean barriers by up to 0.7 eV, and the standard errors leave that out.", "A stack has a gap if r²SCAN gives it over 0.3 eV at its one k-point. The others are averaged in, and the mean is unsound if they are the majority.", "By our own rule, a cell is partly crystallised if its cations' strongest Bragg peak is over half a perfect crystal's. Glassy ones have 0.15 to 0.4 of it, and some lie between.", "The hybrid's gaps of these glasses can miss those of real films by about 2 eV either way. Silica's is 9.9 eV against a measured 8.9 (Afanas'ev and Stesmans, 2000)."], "this_stack": {"electron_barrier_ev": 1.271, "hole_barrier_ev": 2.38, "r2scan_gap_at_one_k_point_ev": 1.053}, "mean_of_all_stacks": {"electron_barrier_ev": 1.074, "hole_barrier_ev": 2.576, "percent_with_a_gap": 90.0}, "partly_crystallised": false, "strongest_bragg_peak_of_the_cations": 0.338, "mean_atom_of_the_channel_faces": {"bonds_to_insulator_anions": 2.0, "bonds_to_insulator_cations": 0.0, "bonds_along_the_face": 0.0, "share_with_under_four_bonds": 0.0}, "largest_force_left_ev_angstrom": 0.095, "quench_ps": 14.1, "structure_from_learned_potential": {"lattice_angstrom": [[10.88, 0.0, 0.0], [0.0, 10.88, 0.0], [0.0, 0.0, 34.707]], "sites_fractional": [["Si", 0.0227, 0.0251, 0.3995], ["Si", 0.2416, 0.2258, 0.3901], ["Si", 0.985, 0.4724, 0.3959], ["Si", 0.2765, 0.7664, 0.3936], ["Si", 0.4913, 0.9751, 0.3874], ["Si", 0.7716, 0.2687, 0.3958], ["Si", 0.524, 0.5208, 0.3966], ["Si", 0.7299, 0.7363, 0.3918], ["Si", 0.125, 0.3699, 0.3532], ["Si", 0.378, 0.118, 0.3511], ["Si", 0.1237, 0.876, 0.3584], ["Si", 0.3776, 0.6206, 0.3535], ["Si", 0.6276, 0.3749, 0.3568], ["Si", 0.879, 0.1247, 0.3562], ["Si", 0.6294, 0.869, 0.3488], ["Si", 0.8785, 0.6215, 0.357], ["Si", 0.9987, 0.2477, 0.3138], ["Si", 0.246, 0.9955, 0.3141], ["Si", 0.0005, 0.7503, 0.3167], ["Si", 0.2489, 0.4985, 0.3143], ["Si", 0.5021, 0.2525, 0.315], ["Si", 0.7545, 0.0034, 0.3141], ["Si", 0.498, 0.746, 0.3122], ["Si", 0.7509, 0.5006, 0.3154], ["Si", 0.125, 0.125, 0.2743], ["Si", 0.375, 0.375, 0.2743], ["Si", 0.125, 0.625, 0.2743], ["Si", 0.375, 0.875, 0.2743], ["Si", 0.625, 0.125, 0.2743], ["Si", 0.875, 0.375, 0.2743], ["Si", 0.625, 0.625, 0.2743], ["Si", 0.875, 0.875, 0.2743], ["Si", 0.0, 0.0, 0.2351], ["Si", 0.25, 0.25, 0.2351], ["Si", 0.0, 0.5, 0.2351], ["Si", 0.25, 0.75, 0.2351], ["Si", 0.5, 0.0, 0.2351], ["Si", 0.75, 0.25, 0.2351], ["Si", 0.5, 0.5, 0.2351], ["Si", 0.75, 0.75, 0.2351], ["Si", 0.125, 0.375, 0.1959], ["Si", 0.375, 0.125, 0.1959], ["Si", 0.125, 0.875, 0.1959], ["Si", 0.375, 0.625, 0.1959], ["Si", 0.625, 0.375, 0.1959], ["Si", 0.875, 0.125, 0.1959], ["Si", 0.625, 0.875, 0.1959], ["Si", 0.875, 0.625, 0.1959], ["Si", 0.0, 0.25, 0.1567], ["Si", 0.25, 0.0, 0.1567], ["Si", 0.0, 0.75, 0.1567], ["Si", 0.25, 0.5, 0.1567], ["Si", 0.5, 0.25, 0.1567], ["Si", 0.75, 0.0, 0.1567], ["Si", 0.5, 0.75, 0.1567], ["Si", 0.75, 0.5, 0.1567], ["Si", 0.125, 0.125, 0.1175], ["Si", 0.375, 0.375, 0.1175], ["Si", 0.125, 0.625, 0.1175], ["Si", 0.375, 0.875, 0.1175], ["Si", 0.625, 0.125, 0.1175], ["Si", 0.875, 0.375, 0.1175], ["Si", 0.625, 0.625, 0.1175], ["Si", 0.875, 0.875, 0.1175], ["Si", 0.0024, 0.0011, 0.0767], ["Si", 0.2546, 0.2443, 0.0792], ["Si", 0.002, 0.5002, 0.0785], ["Si", 0.246, 0.754, 0.0776], ["Si", 0.5061, 0.0, 0.0775], ["Si", 0.7497, 0.2486, 0.0777], ["Si", 0.4966, 0.507, 0.0784], ["Si", 0.7513, 0.7485, 0.078], ["Si", 0.1246, 0.3643, 0.042], ["Si", 0.3881, 0.1326, 0.0382], ["Si", 0.1319, 0.8822, 0.0355], ["Si", 0.3703, 0.6322, 0.038], ["Si", 0.6275, 0.3851, 0.041], ["Si", 0.8739, 0.1227, 0.037], ["Si", 0.6307, 0.8731, 0.0378], ["Si", 0.8826, 0.6303, 0.0386], ["Si", 0.9814, 0.2659, 0.9991], ["Si", 0.2839, 0.9955, 0.9983], ["Si", 0.989, 0.769, 0.9968], ["Si", 0.256, 0.4812, 0.0045], ["Si", 0.4898, 0.2871, 0.0001], ["Si", 0.7758, 0.9757, 0.9975], ["Si", 0.4803, 0.7753, 0.9992], ["Si", 0.7738, 0.4855, 0.0021], ["Ca", 0.6457, 0.0815, 0.8311], ["O", 0.8841, 0.3821, 0.9943], ["O", 0.3192, 0.1357, 0.7339], ["O", 0.2399, 0.0615, 0.9586], ["O", 0.854, 0.5654, 0.4945], ["O", 0.727, 0.2197, 0.4372], ["O", 0.5426, 0.0584, 0.8899], ["Ca", 0.7477, 0.012, 0.4491], ["O", 0.4951, 0.3587, 0.7116], ["O", 0.9874, 0.7476, 0.8223], ["Ca", 0.5931, 0.0235, 0.6484], ["O", 0.9701, 0.9306, 0.7136], ["Ca", 0.436, 0.3713, 0.4983], ["Ca", 0.704, 0.3063, 0.6728], ["O", 0.2323, 0.2412, 0.6049], ["O", 0.8744, 0.3754, 0.4085], ["Ca", 0.6669, 0.7276, 0.6249], ["Ca", 0.7901, 0.5629, 0.554], ["O", 0.72, 0.0191, 0.9569], ["O", 0.4809, 0.1806, 0.5178], ["O", 0.966, 0.9926, 0.4412], ["Ca", 0.762, 0.9516, 0.7329], ["Ca", 0.5911, 0.8035, 0.7964], ["Ca", 0.7968, 0.358, 0.484], ["O", 0.8969, 0.3009, 0.6439], ["Ca", 0.5354, 0.513, 0.9458], ["Ca", 0.0418, 0.7789, 0.7591], ["O", 0.473, 0.4997, 0.4406], ["Ca", 0.8037, 0.3019, 0.8024], ["Ca", 0.9116, 0.5135, 0.6378], ["Ca", 0.4253, 0.7208, 0.8687], ["O", 0.9481, 0.0713, 0.5875], ["O", 0.1203, 0.5772, 0.7668], ["O", 0.3026, 0.2802, 0.4292], ["O", 0.4671, 0.6646, 0.6372], ["O", 0.4392, 0.8677, 0.4977], ["O", 0.7828, 0.9495, 0.8023], ["Ca", 0.5414, 0.1502, 0.7357], ["Ca", 0.0747, 0.6858, 0.5875], ["Ca", 0.6812, 0.1803, 0.9175], ["Ca", 0.3125, 0.148, 0.5529], ["Ca", 0.3196, 0.6379, 0.7815], ["Ca", 0.7383, 0.6085, 0.7153], ["Ca", 0.3287, 0.8114, 0.619], ["O", 0.0262, 0.8284, 0.5323], ["O", 0.6726, 0.9324, 0.6002], ["Ca", 0.3442, 0.1638, 0.6615], ["O", 0.5403, 0.2297, 0.6362], ["Ca", 0.1357, 0.0292, 0.6071], ["Ca", 0.2159, 0.6365, 0.9146], ["Ca", 0.483, 0.7467, 0.4519], ["Ca", 0.5716, 0.4427, 0.7682], ["O", 0.8049, 0.1984, 0.8629], ["Ca", 0.9879, 0.4383, 0.7431], ["O", 0.015, 0.9793, 0.8733], ["O", 0.0377, 0.721, 0.9548], ["O", 0.2683, 0.677, 0.5649], ["O", 0.548, 0.2784, 0.9577], ["Ca", 0.8432, 0.8384, 0.8532], ["Ca", 0.1884, 0.9227, 0.6904], ["Ca", 0.2279, 0.2815, 0.9462], ["Ca", 0.9164, 0.2795, 0.5701], ["O", 0.2677, 0.7049, 0.4361], ["O", 0.9536, 0.6155, 0.699], ["O", 0.7243, 0.111, 0.6934], ["O", 0.636, 0.7907, 0.8653], ["O", 0.3856, 0.8179, 0.814], ["Ca", 0.1068, 0.318, 0.6505], ["O", 0.5498, 0.0158, 0.4278], ["Ca", 0.0386, 0.4838, 0.5046], ["O", 0.9891, 0.2383, 0.7825], ["O", 0.6378, 0.7043, 0.5566], ["Ca", 0.4903, 0.7883, 0.7044], ["Ca", 0.461, 0.6182, 0.568], ["O", 0.121, 0.8334, 0.6375], ["Ca", 0.141, 0.2359, 0.4716], ["O", 0.3729, 0.387, 0.9906], ["O", 0.6172, 0.2315, 0.7889], ["Ca", 0.5771, 0.27, 0.5719], ["Ca", 0.2271, 0.4464, 0.5768], ["Ca", 0.1693, 0.8406, 0.8396], ["O", 0.3056, 0.9626, 0.5767], ["O", 0.205, 0.0689, 0.5021], ["O", 0.5471, 0.9459, 0.7512], ["O", 0.3868, 0.8714, 0.4026], ["O", 0.2349, 0.4074, 0.4996], ["O", 0.3981, 0.5364, 0.9027], ["Ca", 0.3117, 0.4196, 0.8563], ["Ca", 0.9915, 0.0329, 0.5107], ["O", 0.0556, 0.5027, 0.4354], ["Ca", 0.496, 0.4657, 0.6539], ["O", 0.739, 0.3598, 0.5473], ["O", 0.3958, 0.9587, 0.6659], ["O", 0.3842, 0.4457, 0.7976], ["O", 0.9693, 0.2635, 0.5049], ["Ca", 0.2444, 0.8497, 0.5251], ["O", 1.0, 0.4803, 0.5683], ["O", 0.5312, 0.7221, 0.9591], ["Ca", 0.925, 0.7919, 0.6669], ["O", 0.5569, 0.6522, 0.7524], ["O", 0.132, 0.1313, 0.4079], ["O", 0.3864, 0.8891, 0.9873], ["O", 0.8725, 0.7029, 0.6086], ["O", 0.0229, 0.2412, 0.9547], ["O", 0.8893, 0.8796, 0.9856], ["O", 0.2316, 0.6276, 0.849], ["Ca", 0.0127, 0.2388, 0.8834], ["O", 0.2718, 0.7682, 0.7262], ["O", 0.18, 0.4971, 0.9646], ["O", 0.1518, 0.3663, 0.7105], ["Ca", 0.3156, 0.3394, 0.7465], ["O", 0.2646, 0.848, 0.8998], ["O", 0.744, 0.5256, 0.9585], ["O", 0.2373, 0.2329, 0.8864], ["Ca", 0.0523, 0.5606, 0.8287], ["Ca", 0.9078, 0.0982, 0.6567], ["Ca", 0.5956, 0.901, 0.5399], ["Ca", 0.9698, 0.0486, 0.8118], ["O", 0.6985, 0.5117, 0.6576], ["Ca", 0.8542, 0.891, 0.5716], ["Ca", 0.6032, 0.8853, 0.9203], ["Ca", 0.1058, 0.1405, 0.7366], ["O", 0.6185, 0.6385, 0.4047], ["O", 0.1356, 0.9618, 0.7837], ["Ca", 0.3369, 0.9475, 0.7657], ["Ca", 0.2596, 0.4949, 0.4375], ["Ca", 0.8871, 0.7645, 0.4827], ["O", 0.7861, 0.458, 0.7607], ["Ca", 0.3397, 0.0529, 0.8949], ["Ca", 0.4016, 0.0549, 0.4724], ["O", 0.1414, 0.5206, 0.6352], ["O", 0.7096, 0.8046, 0.6869], ["O", 0.0348, 0.4494, 0.8862], ["O", 0.7599, 0.8062, 0.4314], ["Ca", 0.1656, 0.5914, 0.6948], ["O", 0.4387, 0.42, 0.5632], ["Ca", 0.967, 0.507, 0.9414], ["O", 0.1188, 0.1109, 0.6692], ["O", 0.7859, 0.9403, 0.5092], ["Ca", 0.091, 0.9267, 0.9286]]}, "structure_after_r2scan": {"lattice_angstrom": [[10.88, 0.0, 0.0], [0.0, 10.88, 0.0], [0.0, 0.0, 34.707]], "sites_fractional": [["Si", 0.0151, 0.0258, 0.3977], ["Si", 0.2359, 0.2257, 0.3898], ["Si", 0.9777, 0.4721, 0.3953], ["Si", 0.2701, 0.7623, 0.3912], ["Si", 0.485, 0.9718, 0.3887], ["Si", 0.7672, 0.2656, 0.3939], ["Si", 0.5161, 0.5223, 0.3961], ["Si", 0.725, 0.7332, 0.3906], ["Si", 0.122, 0.3716, 0.3533], ["Si", 0.3759, 0.1182, 0.3521], ["Si", 0.1182, 0.8752, 0.3578], ["Si", 0.3745, 0.62, 0.352], ["Si", 0.6227, 0.3753, 0.3568], ["Si", 0.8754, 0.1245, 0.3544], ["Si", 0.6258, 0.8704, 0.3492], ["Si", 0.8736, 0.6194, 0.3561], ["Si", 0.9981, 0.2476, 0.3134], ["Si", 0.2449, 0.9947, 0.3143], ["Si", 0.9976, 0.7485, 0.3161], ["Si", 0.2471, 0.4967, 0.3136], ["Si", 0.5003, 0.2511, 0.3149], ["Si", 0.7521, 0.0014, 0.3135], ["Si", 0.4974, 0.7461, 0.312], ["Si", 0.7478, 0.4983, 0.3149], ["Si", 0.125, 0.125, 0.2743], ["Si", 0.375, 0.375, 0.2743], ["Si", 0.125, 0.625, 0.2743], ["Si", 0.375, 0.875, 0.2743], ["Si", 0.625, 0.125, 0.2743], ["Si", 0.875, 0.375, 0.2743], ["Si", 0.625, 0.625, 0.2743], ["Si", 0.875, 0.875, 0.2743], ["Si", 0.0, 0.0, 0.2351], ["Si", 0.25, 0.25, 0.2351], ["Si", 0.0, 0.5, 0.2351], ["Si", 0.25, 0.75, 0.2351], ["Si", 0.5, 0.0, 0.2351], ["Si", 0.75, 0.25, 0.2351], ["Si", 0.5, 0.5, 0.2351], ["Si", 0.75, 0.75, 0.2351], ["Si", 0.125, 0.375, 0.1959], ["Si", 0.375, 0.125, 0.1959], ["Si", 0.125, 0.875, 0.1959], ["Si", 0.375, 0.625, 0.1959], ["Si", 0.625, 0.375, 0.1959], ["Si", 0.875, 0.125, 0.1959], ["Si", 0.625, 0.875, 0.1959], ["Si", 0.875, 0.625, 0.1959], ["Si", 0.0, 0.25, 0.1567], ["Si", 0.25, 0.0, 0.1567], ["Si", 0.0, 0.75, 0.1567], ["Si", 0.25, 0.5, 0.1567], ["Si", 0.5, 0.25, 0.1567], ["Si", 0.75, 0.0, 0.1567], ["Si", 0.5, 0.75, 0.1567], ["Si", 0.75, 0.5, 0.1567], ["Si", 0.125, 0.125, 0.1175], ["Si", 0.375, 0.375, 0.1175], ["Si", 0.125, 0.625, 0.1175], ["Si", 0.375, 0.875, 0.1175], ["Si", 0.625, 0.125, 0.1175], ["Si", 0.875, 0.375, 0.1175], ["Si", 0.625, 0.625, 0.1175], ["Si", 0.875, 0.875, 0.1175], ["Si", 0.9981, 0.0035, 0.0759], ["Si", 0.2545, 0.2447, 0.0789], ["Si", 0.0024, 0.5, 0.0782], ["Si", 0.2429, 0.7558, 0.0779], ["Si", 0.5062, 0.9994, 0.0772], ["Si", 0.7498, 0.2483, 0.077], ["Si", 0.4962, 0.5066, 0.0784], ["Si", 0.7523, 0.7478, 0.0779], ["Si", 0.1226, 0.3624, 0.0413], ["Si", 0.3889, 0.1336, 0.0378], ["Si", 0.1291, 0.8852, 0.0353], ["Si", 0.3645, 0.63, 0.0392], ["Si", 0.629, 0.3876, 0.0406], ["Si", 0.8657, 0.1191, 0.034], ["Si", 0.6278, 0.8683, 0.0376], ["Si", 0.8856, 0.632, 0.038], ["Si", 0.9781, 0.266, 0.9982], ["Si", 0.2836, 0.9955, 0.9984], ["Si", 0.9891, 0.7732, 0.9953], ["Si", 0.255, 0.4793, 0.0038], ["Si", 0.4927, 0.2886, 0.9997], ["Si", 0.7639, 0.9663, 0.9937], ["Si", 0.4745, 0.7694, 0.0006], ["Si", 0.7763, 0.4892, 0.0014], ["Ca", 0.625, 0.0768, 0.8263], ["O", 0.883, 0.3831, 0.9919], ["O", 0.3312, 0.1621, 0.7364], ["O", 0.24, 0.0581, 0.9578], ["O", 0.8288, 0.5468, 0.4951], ["O", 0.7204, 0.2116, 0.4344], ["O", 0.5173, 0.0731, 0.8847], ["Ca", 0.7408, 0.0038, 0.4481], ["O", 0.5239, 0.3843, 0.7139], ["O", 0.9704, 0.7903, 0.8425], ["Ca", 0.5782, 0.0016, 0.6517], ["O", 0.92, 0.9085, 0.7151], ["Ca", 0.4157, 0.3643, 0.5021], ["Ca", 0.6821, 0.2944, 0.67], ["O", 0.1972, 0.2297, 0.6095], ["O", 0.8709, 0.3703, 0.4067], ["Ca", 0.6422, 0.7145, 0.6217], ["Ca", 0.7626, 0.5435, 0.5547], ["O", 0.696, 0.9986, 0.9535], ["O", 0.4501, 0.1725, 0.5213], ["O", 0.957, 0.9993, 0.4395], ["Ca", 0.718, 0.9303, 0.7341], ["Ca", 0.5732, 0.8046, 0.7979], ["Ca", 0.7777, 0.3424, 0.4845], ["O", 0.8843, 0.2796, 0.648], ["Ca", 0.5429, 0.5104, 0.9435], ["Ca", 0.9576, 0.8011, 0.7744], ["O", 0.4613, 0.4998, 0.4397], ["Ca", 0.8088, 0.3222, 0.818], ["Ca", 0.8884, 0.4952, 0.636], ["Ca", 0.4124, 0.7104, 0.8615], ["O", 0.9438, 0.0572, 0.5771], ["O", 0.0615, 0.619, 0.7776], ["O", 0.2907, 0.2776, 0.4301], ["O", 0.4415, 0.6526, 0.6364], ["O", 0.4133, 0.8559, 0.5001], ["O", 0.782, 0.9157, 0.799], ["Ca", 0.5485, 0.1785, 0.7427], ["Ca", 0.045, 0.6762, 0.5876], ["Ca", 0.6693, 0.1636, 0.915], ["Ca", 0.2805, 0.1358, 0.5573], ["Ca", 0.269, 0.6465, 0.7787], ["Ca", 0.7071, 0.5819, 0.7134], ["Ca", 0.2898, 0.8009, 0.6261], ["O", 0.0043, 0.8075, 0.5314], ["O", 0.6483, 0.9222, 0.5988], ["Ca", 0.3263, 0.1352, 0.6668], ["O", 0.5153, 0.2131, 0.6383], ["Ca", 0.1006, 0.0257, 0.6152], ["Ca", 0.2471, 0.6532, 0.9234], ["Ca", 0.4634, 0.7393, 0.453], ["Ca", 0.5715, 0.4621, 0.7785], ["O", 0.8097, 0.1304, 0.8623], ["Ca", 0.9682, 0.4571, 0.751], ["O", 0.0981, 0.0299, 0.8713], ["O", 0.0475, 0.7271, 0.9543], ["O", 0.2402, 0.6727, 0.5688], ["O", 0.5504, 0.2756, 0.9572], ["Ca", 0.7967, 0.8684, 0.8619], ["Ca", 0.1307, 0.9016, 0.7037], ["Ca", 0.2324, 0.2743, 0.95], ["Ca", 0.9015, 0.2622, 0.5703], ["O", 0.2583, 0.6986, 0.4332], ["O", 0.915, 0.5878, 0.6967], ["O", 0.6977, 0.1047, 0.6987], ["O", 0.6005, 0.8051, 0.8648], ["O", 0.3576, 0.8115, 0.8077], ["Ca", 0.0898, 0.3101, 0.6588], ["O", 0.5376, 0.0048, 0.4308], ["Ca", 0.0181, 0.4738, 0.5053], ["O", 0.978, 0.2409, 0.7898], ["O", 0.6117, 0.688, 0.5544], ["Ca", 0.4594, 0.7476, 0.6987], ["Ca", 0.4303, 0.6133, 0.5687], ["O", 0.083, 0.8236, 0.6441], ["Ca", 0.1251, 0.2255, 0.4715], ["O", 0.3761, 0.3893, 0.99], ["O", 0.6194, 0.2588, 0.7983], ["Ca", 0.5549, 0.2516, 0.5736], ["Ca", 0.1983, 0.4332, 0.5811], ["Ca", 0.1702, 0.8493, 0.8394], ["O", 0.2651, 0.9547, 0.5843], ["O", 0.1884, 0.059, 0.5031], ["O", 0.5415, 0.9873, 0.7689], ["O", 0.3797, 0.8663, 0.401], ["O", 0.2171, 0.4024, 0.5], ["O", 0.4115, 0.5404, 0.899], ["Ca", 0.3008, 0.4344, 0.8566], ["Ca", 0.9767, 0.0206, 0.5115], ["O", 0.0424, 0.5068, 0.4355], ["Ca", 0.4778, 0.4496, 0.647], ["O", 0.7176, 0.3375, 0.5476], ["O", 0.3838, 0.9401, 0.6752], ["O", 0.3663, 0.4701, 0.7963], ["O", 0.9551, 0.259, 0.5046], ["Ca", 0.2199, 0.8434, 0.5299], ["O", 0.976, 0.469, 0.5689], ["O", 0.5124, 0.7114, 0.9597], ["Ca", 0.8854, 0.7726, 0.6677], ["O", 0.558, 0.6641, 0.7521], ["O", 0.1259, 0.1301, 0.4058], ["O", 0.3852, 0.8874, 0.9871], ["O", 0.8463, 0.6923, 0.6073], ["O", 0.0249, 0.2419, 0.9543], ["O", 0.8835, 0.8768, 0.9824], ["O", 0.2021, 0.6272, 0.8593], ["Ca", 0.0185, 0.2302, 0.8842], ["O", 0.2592, 0.7354, 0.719], ["O", 0.1825, 0.4946, 0.9628], ["O", 0.1432, 0.3852, 0.7183], ["Ca", 0.3321, 0.3684, 0.7417], ["O", 0.2954, 0.8531, 0.8994], ["O", 0.7471, 0.5331, 0.9579], ["O", 0.2289, 0.2672, 0.8887], ["Ca", 0.0119, 0.5892, 0.84], ["Ca", 0.894, 0.092, 0.6791], ["Ca", 0.5795, 0.8857, 0.5387], ["Ca", 0.9595, 0.0509, 0.8166], ["O", 0.6771, 0.4965, 0.6484], ["Ca", 0.8352, 0.8828, 0.5714], ["Ca", 0.5226, 0.8945, 0.9194], ["Ca", 0.1221, 0.1708, 0.7474], ["O", 0.6107, 0.64, 0.4046], ["O", 0.1211, 0.9619, 0.7759], ["Ca", 0.3406, 0.9548, 0.7592], ["Ca", 0.2459, 0.4896, 0.4389], ["Ca", 0.8656, 0.7461, 0.4841], ["O", 0.7791, 0.4787, 0.7735], ["Ca", 0.3105, 0.0787, 0.8834], ["Ca", 0.383, 0.045, 0.4751], ["O", 0.1152, 0.5067, 0.6362], ["O", 0.6718, 0.7967, 0.6831], ["O", 0.944, 0.4272, 0.8781], ["O", 0.7651, 0.802, 0.4294], ["Ca", 0.1272, 0.5933, 0.6925], ["O", 0.4173, 0.4109, 0.5691], ["Ca", 0.958, 0.5004, 0.9366], ["O", 0.1051, 0.104, 0.6824], ["O", 0.7669, 0.9258, 0.5081], ["Ca", 0.1094, 0.9255, 0.9258]]}, "definitions": "The barrier for holes is the channel's valence edge less the insulator's, and that for electrons is the insulator's conduction edge less the channel's. By our own rule, the glass's valence edge passes over one filled level for every 20 anions, which in oxides usually puts it 0.2 to 0.7 eV under the highest, and with nitrogen can put it further. Its conduction edge passes over up to as many empty levels that are spread over fewer than ten atoms.", "run_times": ["r²SCAN and HSE06 on the channel's crystal in our DFT code (8 atoms): 26 s on 16 vCPUs (Intel Xeon).", "melt, quench and vibrations of the glass with PET-MAD, 6 runs (112 atoms): 1,870 to 2,284 s each on 4 vCPUs (AMD EPYC).", "r²SCAN relaxation of the glass in our DFT code, 6 runs (112 atoms): 133 to 741 s each on 16 vCPUs (AMD EPYC).", "levels of the glass in our DFT code, once with HSE06 and twice with dielectric-dependent PBE0, 6 runs (112 atoms): 326 to 710 s each on 16 vCPUs (AMD EPYC, Intel Xeon).", "melt and quench of the insulator on the channel with PET-MAD, 10 runs (228 atoms): 492 to 1,192 s each on 16 vCPUs (AMD EPYC, Intel Xeon).", "r²SCAN relaxation of the stack in our DFT code, 10 runs (228 atoms): 151 to 983 s each on 16 vCPUs (AMD EPYC, Intel Xeon)."]}